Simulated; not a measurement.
{"formula": "Hf3TiO8", "space_group": "I-42m", "property": "point defect", "of": {"defect": "Hf on Ti's site"}, "method": {"name": "DD-RSH-CAM supercell at one k-point, with the atoms held where r²SCAN left them after a search in PBEsol, and corrected for its size", "program": "VASP 6.6.1, with our DFT code for the band gap and the permittivities, and pydefect 0.10.1 for the correction", "known_error": "This sort of defect wasn't checked systematically, but donors' levels deeper than 0.1 eV were 0.4 eV from measured ones on average, and anion vacancies' 0.2 eV."}, "notes": ["Charges from +4 to −2 were calculated, in a supercell of 60 atoms whose images lie 9.5 Å apart. There, at one mean-value k-point, away from Γ, VASP relaxed 19 defect structures with PBEsol, and then, with r²SCAN, the best at each charge that the defect held. A relaxation stops, often at its first step in the second functional, once it is predicted to gain under 4 meV more in the first or 8 meV in the second, and that gain is counted. One that runs out of steps may have up to 50 meV left. The size correction (after Kumagai and Oba) uses a static permittivity of 17 to 56 by axis.", "VASP then ran DD-RSH-CAM on three of the defect's structures and on the perfect cell, with the atoms held. Those are the states that were stable in r²SCAN or might become so, and the hybrid hasn't tested any other charge. The valence-band top is the perfect cell's highest level, moved by r²SCAN's step from its k-point to the true top, and the gap of 6.3 eV is DD-RSH-CAM's by our DFT code. These values leave out spin–orbit coupling, which hardly changes the ground state's gap. DD-RSH-CAM's share of exact exchange falls from 100% at short range to 20% at long range, which is the inverse of the crystal's electronic permittivity, and is half way between at 0.3 Å. Where a band edge is made of d levels whose shell isn't full, DD-RSH-CAM's gap can be far too wide: by 1 to 3 eV in the monoxides from MnO to NiO (Liu et al., 2020, J. Phys.: Condens. Matter 32, 015502). In our tests it is 0.7 eV too wide in TiO₂, whose shell is empty, and in LiCoO₂, whose cobalt has no moment, it is 6.5 eV where HSE06 gives 4.2.", "Where Hf has a partly filled d or f shell, its levels are less sure, since its structures and spins are r²SCAN's, and a hybrid too can misplace such a shell.", "An electron that might trap itself beside it wasn't sought. This Hf has no valence electron left to give once the defect's charge is 0, so at +2 the further holes are on the host's atoms, some of which may have formed a new bond. Only the nearest neighbours are listed, so longer bonds may be left out.", "The remaining notes are on the crystal's structure and ground state.", "In a wide-gap oxide of Ti, V, Nb, Ta, Mo or W, the gap in r²SCAN is typically 0 to 15% below the measured edge of absorption, by our tests."], "caution": "Some of these results are doubtful; see the notes after them.", "structure": {"cell": {"a": 5.012, "c": 10.408}, "sites": [["Hf", "2a", 0, 0, 0], ["Hf", "4d", 0, 0.5, 0.25], ["Ti", "2b", 0, 0, 0.5], ["O", "8i", 0.208, 0.208, 0.1572], ["O", "8i", 0.2238, 0.2238, 0.4084]], "relaxed_in": "r²SCAN", "starting_structure": "an ordered model of a disordered alloy, made by putting other elements into a structure from the Materials Project or the Crystallography Open Database and relaxing it with the learned potential PET-OMat"}, "values": {"host_band_gap_eV": 6.28, "stable_charges": [2, 0], "transition_levels": [{"charges": "+2/0", "above_valence_band_eV": 1.43, "below_conduction_band_eV": 4.85}]}, "ground_state": {"method": "r²SCAN", "program": "our DFT code", "energy_above_hull_meV_per_atom": 35, "magnetic_order": "none"}, "repeats": [{"of": "the study of a defect in DD-RSH-CAM", "report": ["Our DFT code repeated one DD-RSH-CAM run for each charge that counts, on the structure that was picked from VASP's runs, with its own PAW files. Counting from the valence-band top, it has (+2/0) at 1.42 eV (1.43 eV). VASP's values are in brackets. The gap, the step from the supercell's k-point to the true valence-band top and the permittivity weren't repeated. Our DFT code's orbitals weren't examined, so VASP's runs decide which states count.", "VASP finds no acceptor level, and the states that our DFT code repeated give none."], "run_times": {"this_calculation": ["Our DFT code, DD-RSH-CAM single point, 4 runs (60 atoms, 1 k-point): from 2.6 min to 8.6 min (spin-polarised, charged cell) on 16 vCPUs (AMD EPYC), summing to 17 min.", "pydefect, finite-size charge corrections, 2 runs: 2 s each on 4 vCPUs (AMD EPYC).", "Our DFT code, r²SCAN single point with band energies (12 atoms, 147 k-points, bands at 26 k-points): 18 s on 4 vCPUs (AMD EPYC).", "Together these used 4.6 vCPU-hours."]}}], "notes_on_the_results": {"notes": ["As the Fermi level rises through the gap, the defect's charge goes from +2 to 0. (+2/0) lies 1.43 eV above the valence-band top and 4.85 eV below the conduction-band bottom. It takes more than one electron at once (negative U), and there the charge +1 lies 0.37 eV higher. No negative state was found to be stable in the gap.", "Counting from the valence-band top, the study from r²SCAN's energies, in HSE06's gap of 5.2 eV, has (+2/0) at 0.66 eV. That puts (+2/0) 4.49 eV below HSE06's conduction-band bottom.", "At a charge of 0, it has 4 O at 1.98 Å, where Ti had 4 O at 1.85 Å. At a charge of +2, it has 6 O at 1.96 to 2.35 Å, where Ti had 4 O at 1.85 Å, and lies 0.3 Å off the site, and one O atom has moved 1.3 Å off its site.", "At a charge of +2, DD-RSH-CAM leaves a force of 1.3 eV/Å, net of any in the perfect cell, on an atom, so that state might gain up to some tenths of an eV by relaxing.", "In the study in r²SCAN, the last hole at a charge of +2 is bound hardly more deeply, if at all, than one that traps itself in the perfect crystal, which gains 0.51 eV with its self-interaction avoided. So it may belong or pass to the host, and that charge may not be stable."]}, "run_times": {"this_property": ["Our DFT code, r²SCAN DFPT permittivity and Born charges with their ground state (12 atoms, 75 k-points, 75-point k-mesh for the density and further k-points of its own for the field's response): 13 s on 4 vCPUs (AMD EPYC).", "Our DFT code, RPA@r²SCAN dielectric matrix at one q-point with its ground state (12 atoms, 9 k-points, 1,173 empty bands, 150 eV screening cutoff): 24 s on 16 vCPUs (AMD EPYC).", "Our DFT code, DD-RSH-CAM single point (12 atoms, 75 k-points): 29 s on 16 vCPUs (AMD EPYC).", "Our DFT code, DD-RSH-CAM's screened stand-in single point with band energies (12 atoms, 75 k-points, bands at 5 k-points): 72 s on 16 vCPUs (AMD EPYC).", "Our DFT code, HSE06 single point with band energies (12 atoms, 75 k-points, bands at 5 k-points): 58 s on 16 vCPUs (AMD EPYC).", "Our DFT code, r²SCAN single point with band energies (12 atoms, 147 k-points, bands at 4 k-points): 11 s on 4 vCPUs (AMD EPYC).", "Our DFT code, r²SCAN DFPT Γ-point phonons, permittivity and Born charges with their ground state (12 atoms, 75 k-points, 75-point k-mesh for the density and further k-points of its own for the field's response): 20 s on 16 vCPUs (AMD EPYC).", "Our DFT code, r²SCAN DFPT Γ-point phonons with their ground state (12 atoms, 288 k-points): 49 s on 16 vCPUs (AMD EPYC).", "pydefect, finite-size charge corrections, 26 runs: 2 to 4 s each on 4 vCPUs, summing to 58 s.", "Its runs, timed or not, include those on the perfect crystal, and the semilocal search for the defect's structures."]}}